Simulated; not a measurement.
{"formula": "La4ThP5", "space_group": "I4/m", "property": "Bader charges", "method": {"name": "r²SCAN+rVV10, with Bader's analysis of the density", "program": "our DFT code", "known_error": "In our tests on over 100 crystals, our DFT code's and VASP's mean charges of an element differed by 0.01 e in the median, and by about 0.3 e at most, in perchlorates, where our DFT code's match a calculation with all the electrons."}, "notes": ["A Bader charge is not an oxidation state: in a salt it's usually smaller, and in an alloy it also counts how the atoms share the space.", "Our own script averages the atoms' charges, and gives any maximum of the density on a bond between two like atoms of a non-metal or metalloid to those atoms.", "Electrons between the atoms, as in an electride, count as an atom's unless the density has a maximum there.", "The values leave out spin–orbit coupling."], "structure": {"cell": {"a": 9.492, "c": 5.998}, "sites": [["La", "8h", 0.1992, 0.4011, 0], ["Th", "2a", 0, 0, 0], ["P", "2b", 0, 0, 0.5], ["P", "8h", 0.0975, 0.7072, 0]], "relaxed_in": "r²SCAN+rVV10", "starting_structure": "a calculated one from the Alexandria database"}, "values": {"mean_charges_e": {"La": 1.68, "Th": 2.04, "P": -1.75}, "mean_basin_volumes_Å3": {"La": 22.3, "Th": 23.1, "P": 31.6}}, "ground_state": {"method": "r²SCAN+rVV10", "program": "our DFT code", "energy_above_hull_meV_per_atom": 3, "magnetic_order": "none"}, "run_times": {"this_property": ["Our DFT code, r²SCAN+rVV10 single point with Bader charges (10 atoms, 320 k-points): 13 s on 16 vCPUs (Intel Xeon)."]}}